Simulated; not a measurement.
{"material": "amorphous Ho₀.₉Ta₀.₁O₁.₆ on 4H-SiC", "family": "amorphous insulators on GaN and silicon carbide", "design": {"channel": "4H-SiC", "host": "Ho", "guest": "Ta", "share": 0.1, "nitrogen": 0}, "what": "one periodic stack of partly crystallised Ho₀.₉Ta₀.₁O₁.₆ and 4H-SiC(0001), with two interfaces", "formula": "Ho31Ta3C120H24O66Si120", "method": "Quenched from the melt with the learned potential PET-MAD, and partly relaxed in r²SCAN (our DFT code) with the channel's inner planes held. The barriers use this stack's line-up, HSE06 edges for the channel, and dielectric-dependent PBE0 edges for the vibrating glass. The channel is two mirrored halves, whose backs are capped with hydrogen and face each other across a gap.", "check_against_measurements": {"summary": "Barriers for holes were compared with 18 photoemission values from three groups, mostly of simple oxides on GaN. A change of insulator within one group's values was 0.63 eV off, against 1.03 eV for predicting no change, but among the metal oxides alone it was hardly better than predicting no change. Barriers for electrons failed the same check (1.6 eV off, no better than no change), and oxynitrides, the interface's own dipole and the other properties are unchecked.", "properties": {"barrier for holes": {"bar": "missed, with an error in a change of 0.63 eV, where 0.5 was allowed and predicting no change gives 1.03", "least_change_taken_as_resolved": "0.65 eV"}}, "failed": {"barrier for electrons": "an error in a change of 1.63 eV, against a bar of 0.50 and 1.60 for predicting no change"}}, "known_limit": "Against 12 measured cases on GaN and SiC, ten of this method's conduction edges were within about 0.8 eV, as often high as low. MgO's was about 3 eV too low, and that of an oxide of Al and Ti 1.5 eV too high. So a change in the barrier for electrons between insulators was no better than predicting none. Where our DFT code holds a lanthanide's 4f shell in the core, it uses pslibrary's PAW files with an added f projector. That projector was set by agreement with VASP, so a repeat in VASP isn't wholly independent.", "caveats": ["The learned potential treated Ho as Y. DFT has Ho with its 4f shell in the core, so the edges leave out any 4f levels.", "By our own rule, a cell is partly crystallised if its cations' strongest Bragg peak is over half a perfect crystal's. Glassy ones have 0.15 to 0.4 of it, and some lie between.", "The hybrid's gaps of these glasses can miss those of real films by about 2 eV either way. Silica's is 9.9 eV against a measured 8.9 (Afanas'ev and Stesmans, 2000), and MgO's barriers on GaN are 2.3 eV for holes and 0.1 for electrons, against a measured 1.2 and 2.8 (Supardan and colleagues, 2019)."], "caution": "Some of these results are doubtful; see the notes after them.", "quench_ps": 13.8, "partly_crystallised": true, "strongest_bragg_peak_of_the_cations": 0.664, "barriers_ev": {"electrons": 0.2, "holes": 2.44}, "r2scan_gap_at_one_k_point_ev": 1.558, "largest_force_left_ev_angstrom": 0.048, "structure_from_learned_potential": {"lattice_angstrom": [[9.228, 5.328, 0.0], [-9.228, 5.328, 0.0], [0.0, 0.0, 45.287]], "sites_fractional": [["Si", 0.9987, 0.5041, 0.6059], ["Si", 0.1739, 0.8365, 0.6076], ["Si", 0.0087, 0.0054, 0.606], ["Si", 0.1658, 0.3337, 0.6068], ["Si", 0.3381, 0.663, 0.6053], ["Si", 0.3383, 0.1726, 0.6052], ["Si", 0.5038, 0.499, 0.6039], ["Si", 0.666, 0.832, 0.6063], ["Si", 0.5016, 0.9959, 0.6067], ["Si", 0.6666, 0.3325, 0.6055], ["Si", 0.8366, 0.6738, 0.6059], ["Si", 0.8354, 0.1668, 0.5965], ["C", 0.1699, 0.6676, 0.5925], ["C", 0.3381, 0.0025, 0.5922], ["C", 0.1694, 0.1708, 0.5913], ["C", 0.3334, 0.4962, 0.5912], ["C", 0.5016, 0.8327, 0.5913], ["C", 0.5043, 0.3338, 0.5901], ["C", 0.6688, 0.6694, 0.5909], ["C", 0.8366, 0.9995, 0.5917], ["C", 0.6667, 0.1651, 0.5916], ["C", 0.8324, 0.5022, 0.5917], ["C", 0.0065, 0.8373, 0.5923], ["C", 0.0012, 0.3364, 0.5914], ["Si", 0.1672, 0.6676, 0.5503], ["Si", 0.3337, 0.9998, 0.5503], ["Si", 0.1676, 0.1676, 0.5499], ["Si", 0.3332, 0.499, 0.5497], ["Si", 0.4996, 0.8327, 0.5499], ["Si", 0.5007, 0.3336, 0.5492], ["Si", 0.6667, 0.667, 0.5497], ["Si", 0.8339, 0.9989, 0.549], ["Si", 0.6654, 0.1662, 0.5489], ["Si", 0.8328, 0.501, 0.55], ["Si", 0.0019, 0.8341, 0.5503], ["Si", 0.0013, 0.3348, 0.5489], ["C", 0.1667, 0.5, 0.5357], ["C", 0.3333, 0.8333, 0.5357], ["C", 0.1667, 1.0, 0.5357], ["C", 0.3333, 0.3333, 0.5357], ["C", 0.5, 0.6667, 0.5357], ["C", 0.5, 0.1667, 0.5357], ["C", 0.6667, 0.5, 0.5357], ["C", 0.8333, 0.8333, 0.5357], ["C", 0.6667, 1.0, 0.5357], ["C", 0.8333, 0.3333, 0.5357], ["C", 0.0, 0.6667, 0.5357], ["C", 0.0, 0.1667, 0.5357], ["Si", 0.1667, 0.5, 0.4939], ["Si", 0.3333, 0.8333, 0.4939], ["Si", 0.1667, 1.0, 0.4939], ["Si", 0.3333, 0.3333, 0.4939], ["Si", 0.5, 0.6667, 0.4939], ["Si", 0.5, 0.1667, 0.4939], ["Si", 0.6667, 0.5, 0.4939], ["Si", 0.8333, 0.8333, 0.4939], ["Si", 0.6667, 1.0, 0.4939], ["Si", 0.8333, 0.3333, 0.4939], ["Si", 0.0, 0.6667, 0.4939], ["Si", 0.0, 0.1667, 0.4939], ["C", 0.1667, 0.6667, 0.48], ["C", 0.3333, 0.0, 0.48], ["C", 0.1667, 0.1667, 0.48], ["C", 0.3333, 0.5, 0.48], ["C", 0.5, 0.8333, 0.48], ["C", 0.5, 0.3333, 0.48], ["C", 0.6667, 0.6667, 0.48], ["C", 0.8333, 0.0, 0.48], ["C", 0.6667, 0.1667, 0.48], ["C", 0.8333, 0.5, 0.48], ["C", 0.0, 0.8333, 0.48], ["C", 0.0, 0.3333, 0.48], ["Si", 0.1667, 0.6667, 0.4383], ["Si", 0.3333, 0.0, 0.4383], ["Si", 0.1667, 0.1667, 0.4383], ["Si", 0.3333, 0.5, 0.4383], ["Si", 0.5, 0.8333, 0.4383], ["Si", 0.5, 0.3333, 0.4383], ["Si", 0.6667, 0.6667, 0.4383], ["Si", 0.8333, 0.0, 0.4383], ["Si", 0.6667, 0.1667, 0.4383], ["Si", 0.8333, 0.5, 0.4383], ["Si", 0.0, 0.8333, 0.4383], ["Si", 0.0, 0.3333, 0.4383], ["C", 1.0, 0.5, 0.4246], ["C", 0.1667, 0.8333, 0.4246], ["C", 0.0, 0.0, 0.4246], ["C", 0.1667, 0.3333, 0.4246], ["C", 0.3333, 0.6667, 0.4246], ["C", 0.3333, 0.1667, 0.4246], ["C", 0.5, 0.5, 0.4246], ["C", 0.6667, 0.8333, 0.4246], ["C", 0.5, 1.0, 0.4246], ["C", 0.6667, 0.3333, 0.4246], ["C", 0.8333, 0.6667, 0.4246], ["C", 0.8333, 0.1667, 0.4246], ["Si", 1.0, 0.5, 0.3827], ["Si", 0.1667, 0.8333, 0.3827], ["Si", 0.0, 0.0, 0.3827], ["Si", 0.1667, 0.3333, 0.3827], ["Si", 0.3333, 0.6667, 0.3827], ["Si", 0.3333, 0.1667, 0.3827], ["Si", 0.5, 0.5, 0.3827], ["Si", 0.6667, 0.8333, 0.3827], ["Si", 0.5, 1.0, 0.3827], ["Si", 0.6667, 0.3333, 0.3827], ["Si", 0.8333, 0.6667, 0.3827], ["Si", 0.8333, 0.1667, 0.3827], ["C", 0.1667, 0.6667, 0.3688], ["C", 0.3333, 0.0, 0.3688], ["C", 0.1667, 0.1667, 0.3688], ["C", 0.3333, 0.5, 0.3688], ["C", 0.5, 0.8333, 0.3688], ["C", 0.5, 0.3333, 0.3688], ["C", 0.6667, 0.6667, 0.3688], ["C", 0.8333, 0.0, 0.3688], ["C", 0.6667, 0.1667, 0.3688], ["C", 0.8333, 0.5, 0.3688], ["C", 0.0, 0.8333, 0.3688], ["C", 0.0, 0.3333, 0.3688], ["H", 0.1667, 0.6667, 0.3452], ["H", 0.3333, 0.0, 0.3452], ["H", 0.1667, 0.1667, 0.3452], ["H", 0.3333, 0.5, 0.3452], ["H", 0.5, 0.8333, 0.3452], ["H", 0.5, 0.3333, 0.3452], ["H", 0.6667, 0.6667, 0.3452], ["H", 0.8333, 0.0, 0.3452], ["H", 0.6667, 0.1667, 0.3452], ["H", 0.8333, 0.5, 0.3452], ["H", 0.0, 0.8333, 0.3452], ["H", 0.0, 0.3333, 0.3452], ["Si", 0.0018, 0.5045, 0.9997], ["Si", 0.1693, 0.8417, 0.9996], ["Si", 0.0054, 0.0041, 1.0], ["Si", 0.1629, 0.3368, 0.9997], ["Si", 0.3335, 0.6726, 0.9985], ["Si", 0.334, 0.1748, 0.9989], ["Si", 0.5027, 0.5085, 0.9994], ["Si", 0.6695, 0.8386, 0.0005], ["Si", 0.4988, 0.0051, 0.0003], ["Si", 0.673, 0.3398, 0.9988], ["Si", 0.8384, 0.6732, 0.0005], ["Si", 0.8342, 0.1681, 0.0001], ["C", 0.168, 0.6715, 0.0132], ["C", 0.3347, 0.0082, 0.0137], ["C", 0.1689, 0.1727, 0.0137], ["C", 0.3335, 0.5046, 0.0128], ["C", 0.5007, 0.8375, 0.0133], ["C", 0.5041, 0.3398, 0.0123], ["C", 0.6688, 0.6714, 0.0138], ["C", 0.8365, 0.0035, 0.0139], ["C", 0.6682, 0.1709, 0.0132], ["C", 0.8357, 0.504, 0.0136], ["C", 0.0029, 0.8381, 0.0144], ["C", 0.9982, 0.3365, 0.0139], ["Si", 0.1669, 0.6674, 0.0552], ["Si", 0.3333, 0.0016, 0.0554], ["Si", 0.1672, 0.1676, 0.0554], ["Si", 0.3333, 0.5009, 0.055], ["Si", 0.4997, 0.8337, 0.0553], ["Si", 0.5008, 0.3344, 0.055], ["Si", 0.6669, 0.6673, 0.0556], ["Si", 0.8339, 0.0006, 0.0556], ["Si", 0.667, 0.1676, 0.0554], ["Si", 0.8337, 0.5003, 0.0555], ["Si", 0.0006, 0.8341, 0.0557], ["Si", 0.9996, 0.3338, 0.0556], ["C", 0.1667, 0.5, 0.0694], ["C", 0.3333, 0.8333, 0.0694], ["C", 0.1667, 1.0, 0.0694], ["C", 0.3333, 0.3333, 0.0694], ["C", 0.5, 0.6667, 0.0694], ["C", 0.5, 0.1667, 0.0694], ["C", 0.6667, 0.5, 0.0694], ["C", 0.8333, 0.8333, 0.0694], ["C", 0.6667, 1.0, 0.0694], ["C", 0.8333, 0.3333, 0.0694], ["C", 0.0, 0.6667, 0.0694], ["C", 0.0, 0.1667, 0.0694], ["Si", 0.1667, 0.5, 0.1112], ["Si", 0.3333, 0.8333, 0.1112], ["Si", 0.1667, 1.0, 0.1112], ["Si", 0.3333, 0.3333, 0.1112], ["Si", 0.5, 0.6667, 0.1112], ["Si", 0.5, 0.1667, 0.1112], ["Si", 0.6667, 0.5, 0.1112], ["Si", 0.8333, 0.8333, 0.1112], ["Si", 0.6667, 1.0, 0.1112], ["Si", 0.8333, 0.3333, 0.1112], ["Si", 0.0, 0.6667, 0.1112], ["Si", 0.0, 0.1667, 0.1112], ["C", 0.1667, 0.6667, 0.1251], ["C", 0.3333, 0.0, 0.1251], ["C", 0.1667, 0.1667, 0.1251], ["C", 0.3333, 0.5, 0.1251], ["C", 0.5, 0.8333, 0.1251], ["C", 0.5, 0.3333, 0.1251], ["C", 0.6667, 0.6667, 0.1251], ["C", 0.8333, 0.0, 0.1251], ["C", 0.6667, 0.1667, 0.1251], ["C", 0.8333, 0.5, 0.1251], ["C", 0.0, 0.8333, 0.1251], ["C", 0.0, 0.3333, 0.1251], ["Si", 0.1667, 0.6667, 0.1668], ["Si", 0.3333, 0.0, 0.1668], ["Si", 0.1667, 0.1667, 0.1668], ["Si", 0.3333, 0.5, 0.1668], ["Si", 0.5, 0.8333, 0.1668], ["Si", 0.5, 0.3333, 0.1668], ["Si", 0.6667, 0.6667, 0.1668], ["Si", 0.8333, 0.0, 0.1668], ["Si", 0.6667, 0.1667, 0.1668], ["Si", 0.8333, 0.5, 0.1668], ["Si", 0.0, 0.8333, 0.1668], ["Si", 0.0, 0.3333, 0.1668], ["C", 1.0, 0.5, 0.1806], ["C", 0.1667, 0.8333, 0.1806], ["C", 0.0, 0.0, 0.1806], ["C", 0.1667, 0.3333, 0.1806], ["C", 0.3333, 0.6667, 0.1806], ["C", 0.3333, 0.1667, 0.1806], ["C", 0.5, 0.5, 0.1806], ["C", 0.6667, 0.8333, 0.1806], ["C", 0.5, 1.0, 0.1806], ["C", 0.6667, 0.3333, 0.1806], ["C", 0.8333, 0.6667, 0.1806], ["C", 0.8333, 0.1667, 0.1806], ["Si", 1.0, 0.5, 0.2224], ["Si", 0.1667, 0.8333, 0.2224], ["Si", 0.0, 0.0, 0.2224], ["Si", 0.1667, 0.3333, 0.2224], ["Si", 0.3333, 0.6667, 0.2224], ["Si", 0.3333, 0.1667, 0.2224], ["Si", 0.5, 0.5, 0.2224], ["Si", 0.6667, 0.8333, 0.2224], ["Si", 0.5, 1.0, 0.2224], ["Si", 0.6667, 0.3333, 0.2224], ["Si", 0.8333, 0.6667, 0.2224], ["Si", 0.8333, 0.1667, 0.2224], ["C", 0.1667, 0.6667, 0.2363], ["C", 0.3333, 0.0, 0.2363], ["C", 0.1667, 0.1667, 0.2363], ["C", 0.3333, 0.5, 0.2363], ["C", 0.5, 0.8333, 0.2363], ["C", 0.5, 0.3333, 0.2363], ["C", 0.6667, 0.6667, 0.2363], ["C", 0.8333, 0.0, 0.2363], ["C", 0.6667, 0.1667, 0.2363], ["C", 0.8333, 0.5, 0.2363], ["C", 0.0, 0.8333, 0.2363], ["C", 0.0, 0.3333, 0.2363], ["H", 0.1667, 0.6667, 0.2599], ["H", 0.3333, 0.0, 0.2599], ["H", 0.1667, 0.1667, 0.2599], ["H", 0.3333, 0.5, 0.2599], ["H", 0.5, 0.8333, 0.2599], ["H", 0.5, 0.3333, 0.2599], ["H", 0.6667, 0.6667, 0.2599], ["H", 0.8333, 0.0, 0.2599], ["H", 0.6667, 0.1667, 0.2599], ["H", 0.8333, 0.5, 0.2599], ["H", 0.0, 0.8333, 0.2599], ["H", 0.0, 0.3333, 0.2599], ["O", 0.3938, 0.0158, 0.6935], ["O", 0.0686, 0.085, 0.7502], ["Ho", 0.6898, 0.7919, 0.8597], ["Ho", 0.5784, 0.6827, 0.7354], ["O", 0.841, 0.1418, 0.6849], ["Ho", 0.9777, 0.38, 0.8035], ["O", 0.1517, 0.3365, 0.9639], ["O", 0.89, 0.2768, 0.8477], ["O", 0.8576, 0.1344, 0.7866], ["O", 0.7608, 0.3898, 0.889], ["O", 0.5543, 0.7018, 0.784], ["O", 0.1808, 0.7937, 0.7485], ["O", 0.6611, 0.1485, 0.7329], ["O", 0.9875, 0.4978, 0.6411], ["Ho", 0.6932, 0.5123, 0.6684], ["O", 0.8334, 0.162, 0.9634], ["O", 0.6774, 0.8438, 0.6416], ["O", 0.7808, 0.3943, 0.6944], ["O", 0.3336, 0.4586, 0.7488], ["O", 0.958, 0.6973, 0.9044], ["Ho", 0.4229, 0.9787, 0.7408], ["Ho", 0.8626, 0.0038, 0.9362], ["O", 0.0008, 0.5022, 0.963], ["Ho", 0.2091, 0.5939, 0.7409], ["Ho", 0.6938, 0.6094, 0.9317], ["O", 0.7041, 0.8037, 0.9084], ["O", 0.4519, 0.9753, 0.7896], ["O", 0.3327, 0.7566, 0.9033], ["Ho", 0.1766, 0.7907, 0.7999], ["O", 0.8283, 0.4515, 0.7907], ["Ho", 0.513, 0.8578, 0.9335], ["O", 0.34, 0.1931, 0.962], ["O", 0.5093, 0.4913, 0.6395], ["O", 0.5123, 0.387, 0.9106], ["O", 0.8355, 0.6856, 0.6415], ["Ho", 0.9664, 0.8292, 0.7395], ["Ho", 0.6696, 0.1505, 0.8663], ["O", 0.5141, 0.9921, 0.6426], ["O", 0.6729, 0.8434, 0.964], ["O", 0.3334, 0.6846, 0.962], ["Ho", 0.2088, 0.0402, 0.6734], ["O", 0.2477, 0.256, 0.791], ["Ho", 0.3154, 0.363, 0.9351], ["Ho", 0.8632, 0.128, 0.7374], ["O", 0.5546, 0.5611, 0.696], ["O", 0.7814, 0.892, 0.7266], ["Ho", 0.3438, 0.4581, 0.6725], ["O", 0.0444, 0.5009, 0.8969], ["Ho", 0.42, 0.1748, 0.8047], ["Ta", 0.9251, 0.5707, 0.8742], ["Ta", 0.0453, 0.2614, 0.8681], ["O", 0.1748, 0.8505, 0.9641], ["Ho", 0.1446, 0.6897, 0.9344], ["Ho", 0.2674, 0.5937, 0.8698], ["Ho", 0.7563, 0.6256, 0.7986], ["O", 0.0326, 0.0979, 0.8532], ["Ho", 0.9915, 0.3868, 0.6785], ["O", 0.2174, 0.9994, 0.8165], ["Ho", 0.3358, 0.7938, 0.6729], ["O", 0.4305, 0.7824, 0.7229], ["O", 0.8412, 0.6731, 0.9648], ["O", 0.7578, 0.611, 0.7479], ["O", 0.6175, 0.9422, 0.8469], ["O", 0.3402, 0.1875, 0.6404], ["O", 0.5172, 0.208, 0.8493], ["O", 0.4933, 0.0092, 0.964], ["O", 0.3539, 0.6559, 0.6409], ["O", 0.9774, 0.3836, 0.7383], ["Ho", 0.7709, 0.3941, 0.7433], ["O", 0.0167, 0.0171, 0.6418], ["O", 0.6175, 0.0871, 0.9119], ["O", 0.6851, 0.3403, 0.9614], ["O", 0.0127, 0.0066, 0.9642], ["O", 0.4039, 0.1928, 0.7521], ["O", 0.5056, 0.519, 0.9625], ["O", 0.1946, 0.847, 0.6438], ["O", 0.0074, 0.8839, 0.6945], ["O", 0.9826, 0.8035, 0.7883], ["O", 0.7777, 0.6082, 0.8535], ["Ho", 0.5562, 0.4187, 0.8616], ["Ho", 0.366, 0.4973, 0.8031], ["O", 0.5317, 0.4294, 0.8122], ["O", 0.194, 0.5786, 0.7897], ["O", 0.4732, 0.599, 0.8533], ["Ho", 0.6444, 0.9338, 0.8], ["Ho", 0.6308, 0.1561, 0.679], ["Ho", 0.8409, 0.9253, 0.6745], ["O", 0.9224, 0.1831, 0.9031], ["O", 0.2222, 0.3789, 0.8919], ["O", 0.659, 0.3163, 0.6414], ["O", 0.2531, 0.2489, 0.7034], ["Ho", 0.872, 0.3309, 0.9307], ["O", 0.2068, 0.5526, 0.6923], ["O", 0.1499, 0.3399, 0.6426], ["O", 0.0742, 0.6357, 0.8442], ["Ho", 0.0324, 0.0262, 0.8058], ["Ta", 0.2646, 0.2502, 0.7463], ["Ho", 0.5084, 0.1879, 0.9348], ["O", 0.1628, 0.4041, 0.8366], ["O", 0.7974, 0.8564, 0.8175]]}, "structure_after_r2scan": {"lattice_angstrom": [[9.228, 5.328, 0.0], [-9.228, 5.328, 0.0], [0.0, 0.0, 45.287]], "sites_fractional": [["Si", 0.9966, 0.5009, 0.606], ["Si", 0.1712, 0.8322, 0.6075], ["Si", 0.0063, 0.0013, 0.6063], ["Si", 0.1621, 0.3295, 0.6065], ["Si", 0.336, 0.6594, 0.6055], ["Si", 0.3354, 0.1702, 0.6062], ["Si", 0.502, 0.4965, 0.6044], ["Si", 0.664, 0.8292, 0.6065], ["Si", 0.4987, 0.9919, 0.6071], ["Si", 0.664, 0.3279, 0.6057], ["Si", 0.8332, 0.6693, 0.6065], ["Si", 0.8336, 0.1639, 0.5971], ["C", 0.1682, 0.6645, 0.5926], ["C", 0.3357, 0.0004, 0.5929], ["C", 0.1671, 0.1671, 0.5916], ["C", 0.3316, 0.4932, 0.5915], ["C", 0.4994, 0.8296, 0.5916], ["C", 0.5017, 0.3307, 0.5907], ["C", 0.6669, 0.6665, 0.5913], ["C", 0.8352, 0.997, 0.5921], ["C", 0.6646, 0.1614, 0.5918], ["C", 0.8303, 0.4989, 0.5922], ["C", 0.0035, 0.833, 0.5927], ["C", 0.999, 0.3338, 0.5913], ["Si", 0.1669, 0.667, 0.5504], ["Si", 0.3334, 0.9996, 0.5506], ["Si", 0.1673, 0.1669, 0.55], ["Si", 0.3331, 0.4983, 0.5499], ["Si", 0.4992, 0.8321, 0.55], ["Si", 0.5003, 0.3331, 0.5496], ["Si", 0.6663, 0.6664, 0.5499], ["Si", 0.8337, 0.9987, 0.5491], ["Si", 0.6652, 0.1656, 0.549], ["Si", 0.8323, 0.5005, 0.5502], ["Si", 0.0013, 0.8333, 0.5505], ["Si", 0.0006, 0.3341, 0.5489], ["C", 0.1667, 0.5, 0.5357], ["C", 0.3333, 0.8333, 0.5357], ["C", 0.1667, 1.0, 0.5357], ["C", 0.3333, 0.3333, 0.5357], ["C", 0.5, 0.6667, 0.5357], ["C", 0.5, 0.1667, 0.5357], ["C", 0.6667, 0.5, 0.5357], ["C", 0.8333, 0.8333, 0.5357], ["C", 0.6667, 1.0, 0.5357], ["C", 0.8333, 0.3333, 0.5357], ["C", 0.0, 0.6667, 0.5357], ["C", 0.0, 0.1667, 0.5357], ["Si", 0.1667, 0.5, 0.4939], ["Si", 0.3333, 0.8333, 0.4939], ["Si", 0.1667, 1.0, 0.4939], ["Si", 0.3333, 0.3333, 0.4939], ["Si", 0.5, 0.6667, 0.4939], ["Si", 0.5, 0.1667, 0.4939], ["Si", 0.6667, 0.5, 0.4939], ["Si", 0.8333, 0.8333, 0.4939], ["Si", 0.6667, 1.0, 0.4939], ["Si", 0.8333, 0.3333, 0.4939], ["Si", 0.0, 0.6667, 0.4939], ["Si", 0.0, 0.1667, 0.4939], ["C", 0.1667, 0.6667, 0.48], ["C", 0.3333, 0.0, 0.48], ["C", 0.1667, 0.1667, 0.48], ["C", 0.3333, 0.5, 0.48], ["C", 0.5, 0.8333, 0.48], ["C", 0.5, 0.3333, 0.48], ["C", 0.6667, 0.6667, 0.48], ["C", 0.8333, 0.0, 0.48], ["C", 0.6667, 0.1667, 0.48], ["C", 0.8333, 0.5, 0.48], ["C", 0.0, 0.8333, 0.48], ["C", 0.0, 0.3333, 0.48], ["Si", 0.1667, 0.6667, 0.4383], ["Si", 0.3333, 0.0, 0.4383], ["Si", 0.1667, 0.1667, 0.4383], ["Si", 0.3333, 0.5, 0.4383], ["Si", 0.5, 0.8333, 0.4383], ["Si", 0.5, 0.3333, 0.4383], ["Si", 0.6667, 0.6667, 0.4383], ["Si", 0.8333, 0.0, 0.4383], ["Si", 0.6667, 0.1667, 0.4383], ["Si", 0.8333, 0.5, 0.4383], ["Si", 0.0, 0.8333, 0.4383], ["Si", 0.0, 0.3333, 0.4383], ["C", 1.0, 0.5, 0.4246], ["C", 0.1667, 0.8333, 0.4246], ["C", 0.0, 0.0, 0.4246], ["C", 0.1667, 0.3333, 0.4246], ["C", 0.3333, 0.6667, 0.4246], ["C", 0.3333, 0.1667, 0.4246], ["C", 0.5, 0.5, 0.4246], ["C", 0.6667, 0.8333, 0.4246], ["C", 0.5, 1.0, 0.4246], ["C", 0.6667, 0.3333, 0.4246], ["C", 0.8333, 0.6667, 0.4246], ["C", 0.8333, 0.1667, 0.4246], ["Si", 1.0, 0.5, 0.3827], ["Si", 0.1667, 0.8333, 0.3827], ["Si", 0.0, 0.0, 0.3827], ["Si", 0.1667, 0.3333, 0.3827], ["Si", 0.3333, 0.6667, 0.3827], ["Si", 0.3333, 0.1667, 0.3827], ["Si", 0.5, 0.5, 0.3827], ["Si", 0.6667, 0.8333, 0.3827], ["Si", 0.5, 1.0, 0.3827], ["Si", 0.6667, 0.3333, 0.3827], ["Si", 0.8333, 0.6667, 0.3827], ["Si", 0.8333, 0.1667, 0.3827], ["C", 0.1667, 0.6667, 0.3688], ["C", 0.3333, 0.0, 0.3688], ["C", 0.1667, 0.1667, 0.3688], ["C", 0.3333, 0.5, 0.3688], ["C", 0.5, 0.8333, 0.3688], ["C", 0.5, 0.3333, 0.3688], ["C", 0.6667, 0.6667, 0.3688], ["C", 0.8333, 0.0, 0.3688], ["C", 0.6667, 0.1667, 0.3688], ["C", 0.8333, 0.5, 0.3688], ["C", 0.0, 0.8333, 0.3688], ["C", 0.0, 0.3333, 0.3688], ["H", 0.1667, 0.6667, 0.3452], ["H", 0.3333, 0.0, 0.3452], ["H", 0.1667, 0.1667, 0.3452], ["H", 0.3333, 0.5, 0.3452], ["H", 0.5, 0.8333, 0.3452], ["H", 0.5, 0.3333, 0.3452], ["H", 0.6667, 0.6667, 0.3452], ["H", 0.8333, 0.0, 0.3452], ["H", 0.6667, 0.1667, 0.3452], ["H", 0.8333, 0.5, 0.3452], ["H", 0.0, 0.8333, 0.3452], ["H", 0.0, 0.3333, 0.3452], ["Si", 0.998, 0.4989, 0.9996], ["Si", 0.1655, 0.836, 0.999], ["Si", 0.0028, 0.0009, 0.9997], ["Si", 0.162, 0.334, 0.9998], ["Si", 0.3303, 0.6683, 0.999], ["Si", 0.3313, 0.1697, 0.9989], ["Si", 0.4999, 0.5042, 0.999], ["Si", 0.6661, 0.8354, 0.0007], ["Si", 0.496, 0.0003, 0.0003], ["Si", 0.6702, 0.3352, 0.9986], ["Si", 0.8346, 0.6697, 0.0002], ["Si", 0.8323, 0.1638, 0.9999], ["C", 0.1644, 0.6669, 0.0132], ["C", 0.3315, 0.0032, 0.0134], ["C", 0.167, 0.1694, 0.0136], ["C", 0.3322, 0.5016, 0.0129], ["C", 0.4979, 0.8341, 0.0136], ["C", 0.5019, 0.3361, 0.012], ["C", 0.6657, 0.668, 0.0136], ["C", 0.8343, 0.0002, 0.014], ["C", 0.6662, 0.1672, 0.013], ["C", 0.833, 0.5007, 0.0133], ["C", 0.0004, 0.8346, 0.014], ["C", 0.9964, 0.3326, 0.0138], ["Si", 0.166, 0.6665, 0.0551], ["Si", 0.3325, 0.0006, 0.0552], ["Si", 0.1669, 0.1669, 0.0553], ["Si", 0.3332, 0.5004, 0.055], ["Si", 0.4993, 0.8331, 0.0554], ["Si", 0.5005, 0.3338, 0.0548], ["Si", 0.6662, 0.6667, 0.0554], ["Si", 0.8337, 0.0, 0.0555], ["Si", 0.6667, 0.1669, 0.0552], ["Si", 0.8332, 0.4997, 0.0553], ["Si", 0.0002, 0.8336, 0.0554], ["Si", 0.9992, 0.3331, 0.0555], ["C", 0.1667, 0.5, 0.0694], ["C", 0.3333, 0.8333, 0.0694], ["C", 0.1667, 1.0, 0.0694], ["C", 0.3333, 0.3333, 0.0694], ["C", 0.5, 0.6667, 0.0694], ["C", 0.5, 0.1667, 0.0694], ["C", 0.6667, 0.5, 0.0694], ["C", 0.8333, 0.8333, 0.0694], ["C", 0.6667, 1.0, 0.0694], ["C", 0.8333, 0.3333, 0.0694], ["C", 0.0, 0.6667, 0.0694], ["C", 0.0, 0.1667, 0.0694], ["Si", 0.1667, 0.5, 0.1112], ["Si", 0.3333, 0.8333, 0.1112], ["Si", 0.1667, 1.0, 0.1112], ["Si", 0.3333, 0.3333, 0.1112], ["Si", 0.5, 0.6667, 0.1112], ["Si", 0.5, 0.1667, 0.1112], ["Si", 0.6667, 0.5, 0.1112], ["Si", 0.8333, 0.8333, 0.1112], ["Si", 0.6667, 1.0, 0.1112], ["Si", 0.8333, 0.3333, 0.1112], ["Si", 0.0, 0.6667, 0.1112], ["Si", 0.0, 0.1667, 0.1112], ["C", 0.1667, 0.6667, 0.1251], ["C", 0.3333, 0.0, 0.1251], ["C", 0.1667, 0.1667, 0.1251], ["C", 0.3333, 0.5, 0.1251], ["C", 0.5, 0.8333, 0.1251], ["C", 0.5, 0.3333, 0.1251], ["C", 0.6667, 0.6667, 0.1251], ["C", 0.8333, 0.0, 0.1251], ["C", 0.6667, 0.1667, 0.1251], ["C", 0.8333, 0.5, 0.1251], ["C", 0.0, 0.8333, 0.1251], ["C", 0.0, 0.3333, 0.1251], ["Si", 0.1667, 0.6667, 0.1668], ["Si", 0.3333, 0.0, 0.1668], ["Si", 0.1667, 0.1667, 0.1668], ["Si", 0.3333, 0.5, 0.1668], ["Si", 0.5, 0.8333, 0.1668], ["Si", 0.5, 0.3333, 0.1668], ["Si", 0.6667, 0.6667, 0.1668], ["Si", 0.8333, 0.0, 0.1668], ["Si", 0.6667, 0.1667, 0.1668], ["Si", 0.8333, 0.5, 0.1668], ["Si", 0.0, 0.8333, 0.1668], ["Si", 0.0, 0.3333, 0.1668], ["C", 1.0, 0.5, 0.1806], ["C", 0.1667, 0.8333, 0.1806], ["C", 0.0, 0.0, 0.1806], ["C", 0.1667, 0.3333, 0.1806], ["C", 0.3333, 0.6667, 0.1806], ["C", 0.3333, 0.1667, 0.1806], ["C", 0.5, 0.5, 0.1806], ["C", 0.6667, 0.8333, 0.1806], ["C", 0.5, 1.0, 0.1806], ["C", 0.6667, 0.3333, 0.1806], ["C", 0.8333, 0.6667, 0.1806], ["C", 0.8333, 0.1667, 0.1806], ["Si", 1.0, 0.5, 0.2224], ["Si", 0.1667, 0.8333, 0.2224], ["Si", 0.0, 0.0, 0.2224], ["Si", 0.1667, 0.3333, 0.2224], ["Si", 0.3333, 0.6667, 0.2224], ["Si", 0.3333, 0.1667, 0.2224], ["Si", 0.5, 0.5, 0.2224], ["Si", 0.6667, 0.8333, 0.2224], ["Si", 0.5, 1.0, 0.2224], ["Si", 0.6667, 0.3333, 0.2224], ["Si", 0.8333, 0.6667, 0.2224], ["Si", 0.8333, 0.1667, 0.2224], ["C", 0.1667, 0.6667, 0.2363], ["C", 0.3333, 0.0, 0.2363], ["C", 0.1667, 0.1667, 0.2363], ["C", 0.3333, 0.5, 0.2363], ["C", 0.5, 0.8333, 0.2363], ["C", 0.5, 0.3333, 0.2363], ["C", 0.6667, 0.6667, 0.2363], ["C", 0.8333, 0.0, 0.2363], ["C", 0.6667, 0.1667, 0.2363], ["C", 0.8333, 0.5, 0.2363], ["C", 0.0, 0.8333, 0.2363], ["C", 0.0, 0.3333, 0.2363], ["H", 0.1667, 0.6667, 0.2599], ["H", 0.3333, 0.0, 0.2599], ["H", 0.1667, 0.1667, 0.2599], ["H", 0.3333, 0.5, 0.2599], ["H", 0.5, 0.8333, 0.2599], ["H", 0.5, 0.3333, 0.2599], ["H", 0.6667, 0.6667, 0.2599], ["H", 0.8333, 0.0, 0.2599], ["H", 0.6667, 0.1667, 0.2599], ["H", 0.8333, 0.5, 0.2599], ["H", 0.0, 0.8333, 0.2599], ["H", 0.0, 0.3333, 0.2599], ["O", 0.3843, 0.9956, 0.6942], ["O", 0.0505, 0.0562, 0.7509], ["Ho", 0.6698, 0.7603, 0.8604], ["Ho", 0.5682, 0.6574, 0.7353], ["O", 0.8319, 0.1246, 0.6852], ["Ho", 0.9658, 0.3511, 0.8012], ["O", 0.1549, 0.3355, 0.964], ["O", 0.8777, 0.2522, 0.846], ["O", 0.8384, 0.1, 0.7861], ["O", 0.7511, 0.3625, 0.8885], ["O", 0.547, 0.6698, 0.784], ["O", 0.1681, 0.7656, 0.7488], ["O", 0.6495, 0.1285, 0.7327], ["O", 0.9855, 0.4929, 0.6414], ["Ho", 0.6882, 0.4977, 0.6685], ["O", 0.8319, 0.1539, 0.9631], ["O", 0.6744, 0.839, 0.642], ["O", 0.7798, 0.3792, 0.6949], ["O", 0.3184, 0.4302, 0.7502], ["O", 0.9385, 0.6675, 0.9052], ["Ho", 0.41, 0.9513, 0.7413], ["Ho", 0.8513, 0.9871, 0.9363], ["O", 0.9931, 0.4901, 0.9627], ["Ho", 0.2006, 0.5698, 0.7415], ["Ho", 0.6874, 0.5886, 0.9311], ["O", 0.6924, 0.7798, 0.9088], ["O", 0.4442, 0.9525, 0.7895], ["O", 0.3222, 0.7287, 0.9038], ["Ho", 0.1542, 0.7586, 0.7995], ["O", 0.8218, 0.4323, 0.7908], ["Ho", 0.5022, 0.843, 0.9341], ["O", 0.3378, 0.1848, 0.9619], ["O", 0.5072, 0.4871, 0.6402], ["O", 0.5041, 0.3685, 0.9098], ["O", 0.8279, 0.6767, 0.6425], ["Ho", 0.9513, 0.8064, 0.7393], ["Ho", 0.6615, 0.1243, 0.8666], ["O", 0.5069, 0.9838, 0.6432], ["O", 0.6665, 0.8422, 0.9643], ["O", 0.3269, 0.678, 0.9626], ["Ho", 0.202, 0.0237, 0.6734], ["O", 0.2283, 0.2265, 0.7917], ["Ho", 0.3098, 0.3475, 0.9351], ["Ho", 0.847, 0.1032, 0.7372], ["O", 0.5395, 0.5256, 0.6975], ["O", 0.7685, 0.8668, 0.7259], ["Ho", 0.3345, 0.4322, 0.6723], ["O", 0.034, 0.4807, 0.8971], ["Ho", 0.4048, 0.1418, 0.805], ["Ta", 0.9135, 0.5468, 0.8743], ["Ta", 0.0313, 0.2367, 0.8671], ["O", 0.168, 0.8373, 0.9633], ["Ho", 0.138, 0.6727, 0.9348], ["Ho", 0.2507, 0.5676, 0.87], ["Ho", 0.7382, 0.6009, 0.7982], ["O", 0.0237, 0.0749, 0.8525], ["Ho", 0.9866, 0.3687, 0.676], ["O", 0.2014, 0.9687, 0.8159], ["Ho", 0.3218, 0.7767, 0.6726], ["O", 0.4197, 0.7569, 0.7248], ["O", 0.8321, 0.6687, 0.9645], ["O", 0.7468, 0.5889, 0.7479], ["O", 0.6092, 0.9166, 0.847], ["O", 0.3331, 0.1846, 0.6418], ["O", 0.5098, 0.1798, 0.8485], ["O", 0.4891, 0.0006, 0.964], ["O", 0.3476, 0.6478, 0.6412], ["O", 0.9649, 0.3559, 0.7429], ["Ho", 0.7645, 0.3733, 0.7435], ["O", 0.0139, 0.0079, 0.6424], ["O", 0.6018, 0.065, 0.9116], ["O", 0.6804, 0.3316, 0.9608], ["O", 0.0082, 0.0037, 0.9639], ["O", 0.3811, 0.1578, 0.7528], ["O", 0.4999, 0.5092, 0.9618], ["O", 0.1896, 0.8379, 0.6441], ["O", 0.0019, 0.8674, 0.6949], ["O", 0.9657, 0.7769, 0.788], ["O", 0.7623, 0.579, 0.8534], ["Ho", 0.5471, 0.3889, 0.8611], ["Ho", 0.3511, 0.4672, 0.8036], ["O", 0.5153, 0.3978, 0.8121], ["O", 0.1839, 0.5544, 0.7899], ["O", 0.4567, 0.572, 0.8527], ["Ho", 0.6327, 0.9031, 0.8004], ["Ho", 0.6235, 0.1412, 0.6795], ["Ho", 0.8379, 0.9114, 0.674], ["O", 0.9025, 0.1612, 0.9017], ["O", 0.2043, 0.3528, 0.892], ["O", 0.655, 0.3073, 0.6419], ["O", 0.2367, 0.2238, 0.704], ["Ho", 0.8652, 0.3168, 0.9307], ["O", 0.1954, 0.5268, 0.6929], ["O", 0.1407, 0.3301, 0.6425], ["O", 0.0677, 0.6194, 0.8453], ["Ho", 0.0168, 0.9966, 0.806], ["Ta", 0.2468, 0.2211, 0.7472], ["Ho", 0.504, 0.1752, 0.9349], ["O", 0.1495, 0.3811, 0.8361], ["O", 0.783, 0.8261, 0.8185]]}, "definitions": "The barrier for holes is the channel's valence edge less the insulator's, and that for electrons is the insulator's conduction edge less the channel's. By our own rule, the glass's valence edge passes over one filled level for every 20 anions, which in oxides usually puts it 0.2 to 0.7 eV under the highest, and with nitrogen can put it further. Its conduction edge passes over up to as many empty levels that are spread over fewer than ten atoms.", "notes_on_the_results": {"caveats": ["Half or more of this design's stacks partly crystallised, so its mean barriers aren't those of a wholly amorphous insulator."]}, "run_times": ["r²SCAN and HSE06 on the channel's crystal in our DFT code (8 atoms): 8 s on 16 vCPUs (Intel Xeon).", "melt, quench and vibrations of the glass with PET-MAD, 6 runs (99 atoms): 1,406 to 3,308 s each on 4 vCPUs (AMD EPYC).", "r²SCAN relaxation of the glass in our DFT code, 6 runs (99 atoms): 141 to 922 s each on 16 vCPUs (Intel Xeon).", "levels of the glass in our DFT code, once with HSE06 and twice with dielectric-dependent PBE0, 6 runs (99 atoms): 280 to 731 s each on 16 vCPUs (Intel Xeon).", "melt and quench of the insulator on the channel with PET-MAD, 10 runs (268 atoms): 1,017 to 1,616 s each on 16 vCPUs (AMD EPYC).", "r²SCAN relaxation of the stack in our DFT code, 10 runs (364 atoms): 247 to 545 s each on 16 vCPUs (Intel Xeon)."]}